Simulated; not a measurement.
{"formula": "Sr2SmCu2NbO8", "space_group": "I4/mcm", "property": "band gap and magnetic moments under pressure", "method": {"name": "r²SCAN, from cells of slightly less and more volume with the shape and atoms relaxed, at 0 K", "program": "our DFT code", "known_error": "In our tests of r²SCAN on nine mostly stiff crystals without moments, the gap's dE/d ln V was on average 1.0 eV from the measured one and its dE/dP 7 meV per GPa, though a soft crystal's error per GPa can be many times that, and those tests say nothing of a magnet's slopes; none of those tests used our PAW files with 4f in the core."}, "notes": ["With 4f held in the core, the band edges are those of the other electrons, and the real crystal may have a 4f level between them.", "The remaining notes are on the crystal's structure and ground state.", "Sm is calculated as trivalent, with its 4f electrons held in the core, so their moment and levels are left out. Its PAW file is pslibrary's, regenerated with an added f projector that was set by agreement with VASP.", "Sm's empty 4f level may really lie below the conduction band, and narrow the gap.", "r²SCAN can choose the wrong magnetic order, or give one to a crystal that really has none."], "caution": "Some of these results are doubtful; see the notes after them.", "structure": {"cell": {"a": 5.469, "c": 23.32}, "sites": [["Sr", "8g", 0, 0.5, 0.0996], ["Sm", "4b", 0, 0.5, 0.25], ["Cu", "8f", 0, 0, 0.1795], ["Nb", "4c", 0, 0, 0], ["O", "8f", 0, 0, 0.0836], ["O", "8h", 0.1838, 0.6838, 0], ["O", "16l", 0.2476, 0.7476, 0.3146]], "relaxed_in": "r²SCAN", "starting_structure": "a calculated one from the Materials Project"}, "values": {"gap_slope_with_pressure_meV_per_GPa": 4.1, "gap_slope_with_log_volume_eV": -0.58, "least_direct_gap_slope_with_log_volume_eV": 0.17, "log_moment_slope_with_log_volume": 0.29, "hydrostatic_bulk_modulus_GPa": 141}, "ground_state": {"method": "r²SCAN", "program": "our DFT code", "energy_above_hull_meV_per_atom": 0, "band_gap_eV": 0.55, "magnetic_order_without_4f_moments": "antiferromagnetic"}, "notes_on_the_results": {"notes": ["With 2% less and more volume (steps of 0.02 in ln V), and the shape and atoms relaxed, in the same magnetic order, the pressure changes by +2.97 and −2.69 GPa, which is a bulk modulus of 141 GPa. Each 1% of volume changes a by 0.25% and c by 0.50%.", "The r²SCAN gap changes by +12 meV when squeezed and by −11 meV when stretched, so dE/d ln V is −0.58 eV and dE/dP is 4.1 meV per GPa.", "The least direct gap changes by −2 meV when squeezed and by +4 meV when stretched, so its dE/d ln V is 0.17 eV and its dE/dP is −1.2 meV per GPa.", "The integral of the spin density's size, which is 0.10 μB per atom, changes by −0.63% when squeezed and by +0.52% when stretched, so d ln m/d ln V is 0.29.", "A slope of under 1 eV in the volume is within the method's error, so even its sign is unsure.", "The remaining notes are on the crystal's structure and ground state.", "Without a U, the gap in r²SCAN of a compound with moments on an open d shell can be several times too narrow."]}, "run_times": {"this_property": ["Our DFT code, r²SCAN relaxation in a fixed cell, 5 runs (28 atoms, 147 k-points, spin-polarised): from 24 s (3 steps) to 1.8 min (5 steps) on 16 vCPUs, summing to 5.1 min.", "Our DFT code, r²SCAN single point with band energies, 3 runs (28 atoms, 147 k-points, bands at 26 k-points, spin-polarised): 22 to 44 s each on 16 vCPUs, summing to 90 s.", "Together these used 1.8 vCPU-hours."]}}